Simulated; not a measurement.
{"formula": "Sc3SeI4Br3", "space_group": "P3m1", "property": "orbital make-up of the electronic states", "method": {"name": "r²SCAN+rVV10, with Löwdin's projections of the states", "program": "our DFT code", "known_error": "In our tests on 61 crystals, our DFT code and VASP agreed within 0.05 eV on a centre and 1 point on a share nine times in ten, but another choice of orbitals often changes a share by 10 to 60% of itself, and typically moves a centre by 0.1 eV, or by 0.3 for an early metal's d and 0.7 for a metal's p."}, "notes": ["Our DFT code projects the states on free atoms' orbitals, made orthogonal by Löwdin's method, and our own script averages over energy, so counts and shares are approximate.", "A shell's centre is the mean energy of the middle 80% of its filled states, over all its element's atoms, and its marks are the means around their 10% and 90% points. Its count includes its share of the bonds, so a formally empty shell has one too.", "Energies are from the valence-band top, and states are counted down to −17 eV. A shell may have gaps between its marks, so its centre is a mean and needn't be a level. Weight in a distant band can pull a mark far out, and the centre too.", "The shares of the highest filled and the lowest empty state are means over any states that are degenerate with them. Those within 0.3 eV can differ, since a flatter band nearby can outweigh that state.", "The rest of the states lies in shells that aren't named, such as most elements' outer s, or in no orbital, as between the atoms. Most metals' empty p shells aren't projected on, so their neighbours' counts and shares take in part of that weight.", "The d shell of Sc is wide enough to take in part of the neighbours' states, so its weight in the filled states can be too high.", "These states are calculated without spin–orbit coupling, which would split Br 4p, I 5p and Se 4p.", "The remaining notes are on the crystal's structure and ground state.", "The gap of a halide in r²SCAN+rVV10 is typically 25 to 35% too narrow, by our tests.", "With spin–orbit coupling a gap in r²SCAN+rVV10 is usually too narrow, so it needn't be nearer the real one than the gap without."], "structure": {"cell": {"a": 7.98, "c": 6.56}, "sites": [["Sc", "3d", 0.1549, 0.8451, 0], ["Se", "1a", 0, 0, 0.2278], ["I", "1b", "1/3", "2/3", 0.7385], ["I", "3d", 0.5015, 0.4985, 0.2437], ["Br", "3d", 0.8418, 0.1582, 0.763]], "relaxed_in": "r²SCAN+rVV10", "starting_structure": "a calculated one from the Open Quantum Materials Database"}, "values": {"filled_shells": {"Sc 3d": {"electrons_per_atom": 1.6, "centre_eV": null, "lower_mark_eV": null, "upper_mark_eV": -1.0}, "Se 4p": {"electrons_per_atom": 4.6, "centre_eV": -1.61, "lower_mark_eV": -3.2, "upper_mark_eV": -0.8}, "I 5p": {"electrons_per_atom": 5.3, "centre_eV": -1.84, "lower_mark_eV": -3.4, "upper_mark_eV": -0.4}, "Br 4p": {"electrons_per_atom": 5.4, "centre_eV": -2.54, "lower_mark_eV": -3.6, "upper_mark_eV": -1.1}}, "shares_within_0.3_eV_of_the_valence_band_top_percent": {"I 5p": 86, "Br 4p": 6, "Sc 3d": 5, "Se 4p": 2, "the rest": 1}, "shares_within_0.3_eV_of_the_conduction_band_bottom_percent": {"Sc 3d": 89, "I 5p": 3, "Br 4p": 2, "Se 4p": 2, "the rest": 4}, "shares_of_the_highest_filled_state_percent": {"I 5p": 84, "Br 4p": 6, "Sc 3d": 5, "Se 4p": 4, "the rest": 1}, "shares_of_the_lowest_empty_state_percent": {"Sc 3d": 92, "I 5p": 2, "Br 4p": 1, "Se 4p": 1, "the rest": 4}}, "ground_state": {"method": "r²SCAN+rVV10", "program": "our DFT code", "energy_above_hull_meV_per_atom": 28, "magnetic_order": "none"}, "notes_on_the_results": {"notes": ["Part of Sc 3d lies far down, among the s bands, which pull its lower mark down to −7.8 eV, and can pull its centre too, which comes out at −2.31 eV, so neither is given as a value."]}, "run_times": {"this_property": ["Our DFT code, r²SCAN+rVV10 single point with density of states (11 atoms, 4×4×4 k-mesh, 576-point k-mesh for the density of states): 45 s on 16 vCPUs (Intel Xeon)."]}}